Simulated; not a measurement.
{"formula": "C11H10O3N2S", "space_group": "Cm", "property": "relaxed structure and formation energy", "method": {"name": "r²SCAN+rVV10", "program": "dft", "known_error": "On molecular and organic crystals with hydrogen in our tests, none with a Hubbard U, it put 14 formation energies 0.1 eV per atom below their measured enthalpies, and made volumes 5% too small, on average. Its competing phases and elements may have used any of our builds. Put on one zero, their energies agreed within 0.13 meV per atom in nine of ten, but about one magnetic run in fifty ended in another state."}, "notes": ["The hull is built from a list of measured and predicted phases of these elements, in the same method. Most of those were relaxed by a learned potential and then loosely by DFT, which in a few left the potential's cell as it was.", "The formation energy leaves out zero-point energy, which matters with so much hydrogen.", "The cohesive energy is relative to free atoms, and not to free molecules.", "An organic compound can lie far above the hull and still keep, since its bonds change only over high barriers.", "A label such as C1 counts that element's sites, in the structure's order.", "The formation energy is relative to graphite, H₂ molecules, O₂ molecules, N₂ molecules and orthorhombic S₈.", "Our list of phases has no other structure of this formula, so none was compared.", "In a crystal of molecules, the gap in r²SCAN+rVV10 was typically 35 to 45% narrower than by G₀W₀ in our tests."], "structure": {"cell": {"a": 10.587, "b": 9.125, "c": 5.33, "beta": 94.75}, "sites": [["C", "2a", 0, 0, 0], ["C", "2a", 0.0285, 0, 0.7549], ["C", "2a", 0.2065, 0, 0.0647], ["C", "4b", 0.027, 0.4154, 0.3605], ["C", "4b", 0.0525, 0.3817, 0.6437], ["C", "4b", 0.1921, 0.4148, 0.722], ["C", "4b", 0.3952, 0.1278, 0.2581], ["H", "2a", 0.9058, 0, 0.0624], ["H", "2a", 0.9662, 0, 0.5841], ["H", "4b", 0.0158, 0.2772, 0.7036], ["H", "4b", 0.0961, 0.3628, 0.2488], ["H", "4b", 0.2194, 0.3701, 0.9083], ["H", "4b", 0.2545, 0.3672, 0.5908], ["O", "2a", 0.4867, 0, 0.7565], ["O", "4b", 0.3509, 0.2497, 0.2372], ["N", "2a", 0.1016, 0, 0.1761], ["N", "2a", 0.3275, 0, 0.1936], ["S", "2a", 0.1892, 0, 0.7399]], "relaxed_in": "r²SCAN+rVV10", "before_relaxation": {"source": "a measured one from the Crystallography Open Database", "space_group": "Cm", "cell": {"a": 10.848, "b": 9.338, "c": 5.409, "beta": 95.4}, "sites": [["C", "2a", 0, 0, 0], ["C", "2a", 0.0255, 0, 0.7589], ["C", "2a", 0.1989, 0, 0.0637], ["C", "4b", 0.0178, 0.4177, 0.3555], ["C", "4b", 0.0422, 0.3839, 0.6342], ["C", "4b", 0.1793, 0.4175, 0.7112], ["C", "4b", 0.3865, 0.1263, 0.2507], ["H", "2a", 0.9194, 0, 0.0452], ["H", "2a", 0.9666, 0, 0.6224], ["H", "4b", 0.0156, 0.2883, 0.6816], ["H", "4b", 0.0817, 0.3779, 0.2589], ["H", "4b", 0.2055, 0.3796, 0.8747], ["H", "4b", 0.2324, 0.3796, 0.5922], ["O", "2a", 0.4789, 0, 0.7435], ["O", "4b", 0.3443, 0.2426, 0.2272], ["N", "2a", 0.1006, 0, 0.1709], ["N", "2a", 0.321, 0, 0.1882], ["S", "2a", 0.1824, 0, 0.7442]]}}, "values": {"formation_energy_eV_per_atom": -0.209, "energy_above_hull_meV_per_atom": 242, "cohesive_energy_eV_per_atom": 5.0, "band_gap_eV": 4.19, "gap_is_direct": false, "least_direct_gap_eV": 4.25, "density_g_per_cm3": 1.62, "volume_Å3_per_atom": 9.5, "magnetic_order": "none", "dimensions_of_bonding": 0, "is_polar": true, "nearest_neighbours_Å": {"C–H": 1.08, "C–O": 1.21, "C–N": 1.3, "C–S": 1.71}, "neighbours": {"C1": "1 H at 1.08 Å, 1 C at 1.37 Å and 1 N at 1.37 Å (C–C–N 116°)", "C2": "1 H at 1.08 Å, 1 C at 1.37 Å and 1 S at 1.71 Å (C–C–S 110°)", "C3": "2 N at 1.30 and 1.40 Å (124° apart) and 1 S at 1.73 Å", "C4": "1 H at 1.09 Å and 3 C (1 at 1.51 and 2 at 1.54 Å)", "C5": "1 H at 1.09 Å, 1 O at 1.44 Å and 2 C at 1.53 and 1.54 Å", "C6": "2 H at 1.09 Å (108° apart) and 2 C at 1.53 and 1.56 Å (C–C–C 101°)", "C7": "1 O at 1.21 Å, 1 N at 1.40 Å and 1 C at 1.51 Å", "H1, H2, H3, H4, H5 and H6": "1 C at 1.08 to 1.09 Å", "O1": "2 C at 1.44 Å (97° apart)", "O2": "1 C at 1.21 Å", "N1": "2 C at 1.30 and 1.37 Å (110° apart)", "N2": "3 C at 1.40 Å", "S": "2 C at 1.71 and 1.73 Å (89° apart)"}, "lowest_mixture_of_other_formulas": [{"formula": "(NH4)2CO3·H2O", "space_group": "Pnma", "share_of_atoms": 0.42, "formation_energy_eV_per_atom": -0.855, "structure_is_from": "OQMD"}, {"formula": "C", "share_of_atoms": 0.383}, {"formula": "(NH4)2S5", "space_group": "P2_1/c", "share_of_atoms": 0.093, "formation_energy_eV_per_atom": -0.3, "structure_is_from": "the Materials Project"}, {"formula": "(NH4)2S", "space_group": "Fm-3m", "share_of_atoms": 0.068, "formation_energy_eV_per_atom": -0.377, "structure_is_from": "OQMD"}, {"formula": "H2O", "space_group": "R-3", "share_of_atoms": 0.037, "formation_energy_eV_per_atom": -1.067, "structure_is_from": "the Materials Project"}], "energy_above_that_mixture_meV_per_atom": 242}, "measured": ["Measured at an unlisted temperature: a = 10.848 Å, b = 9.338 Å, c = 5.409 Å and β = 95.40° (Wang and Hou, Zeitschrift für Kristallographie - New Crystal Structures, 2023; COD 8107565). The relaxed volume is 5.9% smaller. In the measured cell, the relaxed fractional coordinates put every atom but H within 0.09 Å of its measured place, and every H within 0.25 Å. A measured place of H is often rough, above all where it was found with X-rays, which hardly see H and put it too near the atom that it is bonded to. One C atom's nearest O in the measured crystal lies at 1.18 Å, and in the relaxed one those two lie 1.21 Å apart. Either the calculation or the measurement may be at fault, since published coordinates are often much less sure than the cell.", "Measured: volume 10.10 Å³/atom (293 K, diffraction)."], "notes_on_the_results": {"notes": ["DFT reaches this structure both by itself and after a learned potential has taken the relaxation's first steps. No distortion of lower symmetry was looked for, except any that an order of spins or orbitals brings, so the crystal may be unstable against one.", "Its volume ends 6% smaller than in the measured structure from which it began. The calculation leaves out thermal and zero-point expansion.", "The strongest bonds, judged by their lengths, form separate C₁₁H₁₀O₃N₂S groups, and the shortest contact between those is H–H at 2.32 Å. Between atoms other than H it is O–N at 2.99 Å.", "No moments survive from a start with parallel spins.", "The band gap is indirect, from the zone-boundary point k = (0, 0, 0.5) to the zone-boundary point k = (1, 0, 0). The least direct gap lies at the zone-boundary point k = (0, 0, 0.5). Here k is in the reciprocal axes of the conventional cell."]}, "run_times": {"relaxation_and_ground_state": ["The learned potential PET-MAD, first guess at the structure, which DFT may not use (27 atoms): 15 s on 4 vCPUs (Intel Xeon).", "r²SCAN+rVV10 single point, 2 runs (27 atoms, 40 k-points, spin-polarised): 8 to 9 s each on 16 vCPUs (AMD EPYC).", "r²SCAN+rVV10 relaxation, 4 runs (27 atoms): from 13 s (30 k-points, 10 steps) to 15 s (40 k-points, 11 steps) on 16 vCPUs (AMD EPYC), summing to 55 s.", "r²SCAN+rVV10 single point with band energies, 2 runs (27 atoms, 48 k-points): 8 s (bands at 31 k-points) and 13 s (bands at 89 k-points) on 16 vCPUs (AMD EPYC).", "Together these used 26 vCPU-minutes."]}}